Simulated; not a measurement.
{"formula": "Sc2(TeO3)3", "space_group": "P2_1/c", "property": "band gap", "method": {"name": "HSE06, without phonons or spin–orbit coupling, but for the values that name the coupling", "program": "dft"}, "notes": ["Coordinates of k are in the reciprocal axes of the conventional cell.", "The remaining notes are on the crystal's structure and ground state.", "A real form can lie above another if it is made at high pressure or temperature. DFT can also misrank two forms, as r²SCAN puts rutile above anatase, and hcp Co above bcc."], "caution": "The crystal's structure or ground state is in some doubt; see the notes after the results.", "values": {"band_gap_eV": 4.7, "gap_type": "indirect", "valence_top_at": "zone-boundary point k = (0.5, 0, 0)", "conduction_bottom_at": "zone-boundary point k = (0.5, 0, −0.5)", "least_direct_gap_eV": 4.74, "least_direct_gap_at": "zone-boundary point k = (0.5, 0, 0)", "band_gap_with_spin_orbit_eV": 4.65}, "structure": {"cell": {"a": 5.261, "b": 24.396, "c": 7.401, "beta": 116.54}, "sites": [["Sc", "4e", 0.1213, 0.16, 0.129], ["Sc", "4e", 0.1653, 0.0291, 0.3643], ["Te", "4e", 0.2211, 0.6164, 0.0203], ["Te", "4e", 0.4445, 0.5642, 0.6024], ["Te", "4e", 0.5088, 0.2235, 0.8397], ["O", "4e", 0.0405, 0.5468, 0.9462], ["O", "4e", 0.0584, 0.619, 0.1994], ["O", "4e", 0.1423, 0.7257, 0.4302], ["O", "4e", 0.1855, 0.6158, 0.6121], ["O", "4e", 0.1889, 0.5165, 0.4083], ["O", "4e", 0.3053, 0.184, 0.9486], ["O", "4e", 0.4162, 0.0908, 0.2916], ["O", "4e", 0.421, 0.2034, 0.3708], ["O", "4e", 0.4651, 0.5277, 0.8363]], "relaxed_in": "r²SCAN", "starting_structure": "a measured one from the Crystallography Open Database"}, "ground_state": {"method": "r²SCAN", "program": "dft", "energy_above_hull_meV_per_atom": 7, "band_gap_eV": 3.79, "band_gap_with_spin_orbit_eV": 3.74, "magnetic_order": "none"}, "notes_on_the_results": {"notes": ["HSE06 with spin–orbit coupling gave no result. By the plan of the DFT code, the quick way to the hybrid's levels with spin–orbit coupling needs more memory than this cell's run had here, and no run with more gave a result. Another build or program may need far less.", "The gap with spin–orbit coupling is HSE06's, less the 0.05 eV that the coupling takes from the gap in r²SCAN on this structure.", "The remaining notes are on the crystal's structure and ground state.", "The crystal lies 7 meV per atom above another structure of this formula, one built by analogy with a form of In₂Te₃O₉, in space group Pnma."], "on_the_method": {"known_error": "In our tests on crystals other than halides to which it gave 4 to 6 eV, HSE06 missed 14 measured band gaps by 0.4 eV on average, nearly always too narrow, and 28 edges of absorption by as much, either way."}}, "run_times": {"this_property": ["HSE06 single point with band energies, 2 runs (56 atoms, 10 k-points): 7.7 min (bands at 3 k-points) and 12 min (bands at 4 k-points) on 32 vCPUs (Intel Xeon).", "The DFT code, check of an input that wasn't run, unfinished: 36 s on 32 vCPUs (Intel Xeon).", "r²SCAN+SOC single point with band energies (56 atoms, 15 k-points, with a search for the band edges): 2.6 h on 16 vCPUs (AMD EPYC).", "Together these used 52 vCPU-hours.", "Of these, the runs added for a study of the band edges with spin–orbit coupling used 41 vCPU-hours."]}}